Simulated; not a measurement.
{"formula": "Hf3CrNi12", "space_group": "P4/mmm", "property": "electric field gradients and quadrupole couplings", "method": {"name": "r²SCAN", "program": "dft", "known_error": "In our tests on 74 crystals, none a known magnet or with a U, 83 quadrupole couplings lay typically 10% from the measured ones, but small ones can be far off, and in four salts with nearly degenerate d orbitals Fe's Mössbauer splittings were mostly 1.6 to 3 times too large."}, "notes": ["Spin–orbit coupling is left out, which can move the gradients at and beside Hf. In our tests it moved some heavy elements' by next to nothing, and Bi's in Bi₂Se₃ by over half.", "The gradients are those of the magnetic state, whose order, uneven filling of the orbitals or slight distortion can give a site a gradient or an asymmetry that the structure's symmetry forbids.", "The remaining notes are on the crystal's structure and ground state.", "r²SCAN puts the magnetic metals Cr, Fe and Co too low in energy beside many of their compounds, so one that has been made can seem unstable, most of all where that element is among its competing phases.", "A non-collinear magnetic order, of which none was calculated, may be lower.", "r²SCAN can give a metal moments that are too large, or that the real one lacks, and can choose the wrong order."], "caution": "Some of these results are doubtful; see the notes after them.", "structure": {"cell": {"a": 3.663, "c": 14.56}, "sites": [["Hf", "1a", 0, 0, 0], ["Hf", "2g", 0, 0, 0.2568], ["Cr", "1b", 0, 0, 0.5], ["Ni", "1c", 0.5, 0.5, 0], ["Ni", "1d", 0.5, 0.5, 0.5], ["Ni", "2h", 0.5, 0.5, 0.2543], ["Ni", "4i", 0, 0.5, 0.1275], ["Ni", "4i", 0, 0.5, 0.3831]], "relaxed_in": "r²SCAN", "starting_structure": "a guess, made by putting other elements into a known structure and scaling its cell"}, "values": {"sites": null}, "ground_state": {"method": "r²SCAN", "program": "dft", "energy_above_hull_meV_per_atom": 41, "magnetic_order": "ferromagnetic", "kind_of_order_is_decided_in_this_method": false}, "notes_on_the_results": {"notes": ["The gradients are for atoms at rest. Vzz is the tensor's principal value of largest size, in 10²¹ V/m², and η its asymmetry. C_Q is the size of eQVzz/h, for ⁵³Cr, which has spin 3/2 and Q = −150 mb (Stone, IAEA, INDC(NDS)-0833, 2021). A site's number counts its element's sites in the structure's order. None is given as a value, since a gradient at Cr didn't settle.", "The gradient at Cr didn't settle, since its Vzz of about +0.10 changes by 0.10 on a coarser mesh of k-points.", "Vzz at other sites: Hf1 −0.08, Hf2 +0.21, Ni1 −3.92, Ni2 −1.38, Ni3 −3.89, Ni4 −3.60, Ni5 −2.20. Vzz at Hf1 is unsure, since it changes much with the k-points.", "At another element's site that isn't called unsure, a coarser mesh of k-points may change the gradient by up to a quarter, or by 0.04 × 10²¹ V/m² where it is small.", "The remaining notes are on the crystal's structure and ground state.", "The magnetic order is undecided, since the lowest states are too close to rank with confidence."]}, "run_times": {"this_property": ["r²SCAN single point with electric field gradients, 2 runs (16 atoms, spin-polarised): 53 s (972 k-points) and 71 s (484 k-points) on 16 vCPUs."]}}